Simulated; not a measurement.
{"formula": "NiScGaO4", "space_group": "Imma", "property": "electronic permittivity and Born charges", "method": {"name": "HSE06 perturbation theory, with the ions held, on the structure from r²SCAN+U (U = 2.4 eV on Ni), in its magnetic order", "program": "dft", "known_error": "In our tests of HSE06 on 15 magnetic insulators, beside four in which it gave no value or didn't finish, the electronic permittivity was typically 6% from the measured one, and no crystal's mean error was much over 10%, except in two compounds of Eu, whose values were 20 and 51% too high."}, "notes": ["The indices and the reflectance, at normal incidence, hold well below the gap and above the vibrations, and the polarisability is by Clausius and Mossotti's relation. A single permittivity is a mean over directions, and the single index and the reflectance follow from the mean electronic permittivity. The principal indices are listed lowest first, and the birefringence is their spread.", "Tensors have x along a and y in the plane of a and b, and a Born tensor is that of the atom at its site's listed position, with a row for each direction of the field. An element's sites are numbered in the structure's order.", "The structure's stability wasn't tested in HSE06.", "The remaining notes are on the crystal's structure and ground state.", "In our tests on oxides of divalent Mn or Ni, the gap in r²SCAN with a U was mostly too narrow, by up to 1.8 eV.", "r²SCAN+U can choose the wrong magnetic order, or give one to a crystal that really has none."], "values": {"electronic_permittivity": 3.99, "refractive_index": 2.0, "principal_refractive_indices": [1.978, 1.998, 2.016], "birefringence": 0.038, "reflectance_below_the_gap": 0.111, "electronic_polarisability_Å3_per_formula_unit": 9.02, "electronic_permittivity_tensor": [[3.91, 0, 0], [0, 4.06, 0], [0, 0, 3.99]], "born_charges_e": [{"site": "Ni", "mean": 1.9, "tensor": [[1.95, 0, 0.05], [0, 1.99, 0], [0.06, 0, 1.77]]}, {"site": "Sc", "mean": 3.76, "tensor": [[3.43, 0, 0], [0, 3.94, 0.18], [0, 0.21, 3.91]]}, {"site": "Ga", "mean": 3.15, "tensor": [[3.19, 0, 0], [0, 3.13, 0], [0, 0, 3.14]]}, {"site": "O1", "mean": -2.14, "tensor": [[-1.76, 0, 0], [0, -2.35, 0.4], [0, 0.26, -2.32]]}, {"site": "O2", "mean": -2.26, "tensor": [[-2.53, 0, 0.3], [0, -2.18, 0], [0.44, 0, -2.08]]}]}, "structure": {"cell": {"a": 5.93, "b": 6.087, "c": 8.394}, "sites": [["Ni", "4c", 0.25, 0.25, 0.25], ["Sc", "4a", 0, 0, 0], ["Ga", "4e", 0, 0.25, 0.6269], ["O", "8h", 0, 0.0063, 0.2493], ["O", "8i", 0.2421, 0.25, 0.0017]], "relaxed_in": "r²SCAN+U (U = 2.4 eV on Ni)", "starting_structure": "a calculated one from the Alexandria database"}, "ground_state": {"method": "r²SCAN+U", "program": "dft", "energy_above_hull_meV_per_atom": 29, "magnetic_order": "antiferromagnetic"}, "run_times": {"this_property": ["HSE06 single point (28 atoms, 3×3×3 k-mesh, spin-polarised): 94 s on 16 vCPUs (Intel Xeon).", "HSE06 DFPT permittivity and Born charges with their ground state (28 atoms, 3×3×3 k-mesh, further k-points of its own for the field's response, spin-polarised): 11 min on 32 vCPUs (Intel Xeon).", "Together these used 6.2 vCPU-hours."]}}